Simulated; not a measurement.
{"formula": "Dy3SbO3", "space_group": "C2/m", "property": "band gap under pressure", "method": {"name": "r²SCAN, from cells of slightly less and more volume with the shape and atoms relaxed, at 0 K", "program": "our DFT code", "known_error": "In our tests of r²SCAN on nine mostly stiff crystals without moments, the gap's dE/d ln V was on average 1.0 eV from the measured one and its dE/dP 7 meV per GPa, though a soft crystal's error per GPa can be many times that; none of those tests used our PAW files with 4f in the core."}, "notes": ["With 4f held in the core, the band edges are those of the other electrons, and the real crystal may have a 4f level between them.", "The slopes leave out spin–orbit coupling, which can change them.", "The remaining notes are on the crystal's structure and ground state.", "Dy is calculated as trivalent, with its 4f electrons held in the core, so their moment and levels are left out. Its PAW file is pslibrary's, regenerated with an added f projector that was set by agreement with VASP.", "The ground state's values with spin–orbit coupling are our DFT code's without it, plus the changes that VASP finds in r²SCAN, since our DFT code can't add it with our PAW files that hold 4f electrons in the core."], "structure": {"cell": {"a": 13.045, "b": 3.853, "c": 11.672, "beta": 118.55}, "sites": [["Dy", "4i", 0.1203, 0, 0.4414], ["Dy", "4i", 0.129, 0, 0.9001], ["Dy", "4i", 0.3442, 0, 0.7934], ["Sb", "4i", 0.3802, 0, 0.3189], ["O", "4i", 0.063, 0, 0.195], ["O", "4i", 0.3106, 0, 0.5908], ["O", "4i", 0.3376, 0, 0.9865]], "relaxed_in": "r²SCAN", "starting_structure": "a calculated one from the Materials Project"}, "values": {"gap_slope_with_pressure_meV_per_GPa": 13.3, "gap_slope_with_log_volume_eV": -1.45, "least_direct_gap_slope_with_log_volume_eV": -1.62, "hydrostatic_bulk_modulus_GPa": 109}, "ground_state": {"method": "r²SCAN", "program": "our DFT code", "energy_above_hull_meV_per_atom": 34, "band_gap_eV": 0.68, "band_gap_with_spin_orbit_eV": 0.66, "magnetic_order_without_4f_moments": "none"}, "notes_on_the_results": {"notes": ["With 2% less and more volume (steps of 0.02 in ln V), and the shape and atoms relaxed, the pressure changes by +2.27 and −2.10 GPa, which is a bulk modulus of 109 GPa. Each 1% of volume changes a by 0.37%, b by 0.22% and c by 0.40%, and the angles too.", "The r²SCAN gap changes by +29 meV when squeezed and by −29 meV when stretched, so dE/d ln V is −1.45 eV and dE/dP is 13.3 meV per GPa.", "The least direct gap changes by +31 meV when squeezed and by −34 meV when stretched, so its dE/d ln V is −1.62 eV and its dE/dP is 14.9 meV per GPa.", "The remaining notes are on the crystal's structure and ground state.", "At its size, the gap in r²SCAN is typically 20 to 40% too narrow, by our tests, and can be under half the real one."]}, "run_times": {"this_property": ["Our DFT code, r²SCAN relaxation in a fixed cell, 7 runs (14 atoms, 160 k-points): from 17 s (3 steps) to 29 s (5 steps) on 16 vCPUs (AMD EPYC), summing to 2.6 min.", "Our DFT code, r²SCAN single point with band energies, 3 runs (14 atoms, 108 k-points, bands at 39 k-points): 10 to 11 s each on 16 vCPUs (AMD EPYC), summing to 32 s.", "Together these used 50 vCPU-minutes."]}}